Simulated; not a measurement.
{"step": "SiF2CH3* → CH3* + SiF2*", "face": "CoSi₂(111)", "about": "Part of a network of reactions for the thermal atomic layer deposition of CoSi2 on itself. The slab was cut from the crystal at rev-vdW-DF2's lattice (a = 5.349 Å), and is 10.7 Å thick, with its lowest 50% of atoms held and Si outermost. In rev-vdW-DF2 it had the lowest surface energy of 18 endings of 9 low-index faces that aren't polar, each in its smallest cell, at chemical potentials midway between those of the film's equilibria with its two neighbouring solids. In rev-vdW-DF2's tests of this slab with Cl, CO and an adatom, a finer k-mesh than the energies' moved an energy of adsorption by up to 0.02 eV (1.6%), a wider cell (where the site was the same) by 0.01 eV (1.2%), and more held layers by 0.09 eV (7.5%), where the percentages are of those energies' mean size.", "method": "Plane-wave PAW DFT in our DFT code. rev-vdW-DF2 made the structures and vibrations, from starts that learned potentials proposed, and r²SCAN+rVV10, optB88-vdW and RPBE are single points on those structures. optB88-vdW is close kin to rev-vdW-DF2, so their agreement shows little, and RPBE has no dispersion, so it binds large fragments too weakly. A star marks what is adsorbed. Each fragment is alone in its cell on a clean face, where a film that grows is crowded and rough. Energies are electronic, with no zero-point energy unless they say so. The slab is Co36Si72, with its lowest 54 atoms held, in a cell of 1.12 nm² by 27.5 Å, with a dipole correction. Its k-mesh is 2×2 shifted for structures and 3×3 shifted for energies, which are extrapolated from a Gaussian smearing of 0.2 eV. Each energy had a search for lower electronic states. rev-vdW-DF2's also tested for a magnet, and the other methods have spin only where it found one. Wavenumbers are with the slab held still, so by the reduced mass the stretch of a bond to one of its atoms is too low, by up to about half where that atom is much the lighter. Reactants and products are each at their lowest found, and apart, from runs that aren't among those timed here. Atoms count as bonded within 1.22 times the sum of their covalent radii plus 0.1 Å, and hollows of different stacking aren't told apart.", "search": "The learned potential PET-MAD began 18 scans and 40 guesses with the bonds half made, and refined the lowest, which it also tried at 24 other places. Another learned potential climbed from 32 copies of the lowest tops. DFT tried 1 of the lowest paths, and a lower one may exist. Moves between sites and conformers are taken to be faster than the step. One calculator jumped between all these structures, which is the likely cause of any warning on its trajectory's energy.", "known_errors": ["Against 15 barriers of small molecules on Ru, Rh, Ir and NiAl, derived from measurements (three are those of functionals that match molecular beams, one of them RPBE), the mean absolute error was 0.41 eV (46% of the mean size) in rev-vdW-DF2, 0.50 (55%) in r²SCAN+rVV10, 0.35 (39%) in optB88-vdW and 0.16 (18%) in RPBE. On average rev-vdW-DF2 put the 7 from the gas 0.56 eV (77%) too low, the 5 splittings on the surface 0.29 eV (31%) too low and the 3 recombinations 0.28 eV (22%) too high. In rev-vdW-DF2, 29 differences between them of over 0.2 eV (0.87 on average) were 58% off, and 86% had the right sign. So rev-vdW-DF2 missed our pass mark (0.2 eV and 25%, with differences under 50% off and 85% right in sign). RPBE met it. Trends between faces are barely tested. No measured case had a halogen, a precursor or a large ligand, or was on Mo or a silicide.", "A random 162 steps were searched again on PET-MAD alone, about three times as hard and from another seed. In rev-vdW-DF2 its top was over 0.1 eV lower (about 14% of a typical barrier) in 24, and that much higher in 11. Only 10 of the lower ones were converged saddles that lead to the products, and those were at most 0.5 eV lower.", "As a test of the program alone, VASP made r²SCAN+rVV10 single points on the same structures for 1099 steps of smaller fragments without spin. Its barriers differed from our DFT code's by a mean 0.004 eV (0.6% of their mean size), and by at most 0.03."], "outcome": "The top is a saddle that was converged on DFT's forces, with a negative curvature along its mode. DFT relaxations from its two sides gave the structures before and after it. Those could stop at 0.05 eV/Å, so either may be a shelf and no true minimum.", "top_above_the_reactants_eV": {"rev-vdW-DF2": 0.75, "r²SCAN+rVV10": 0.65, "optB88-vdW": 0.83, "RPBE": 0.82, "range": "0.18 eV, 24% of their mean size (0.18 eV without RPBE)"}, "reaction_energy_eV": {"rev-vdW-DF2": 0.21, "r²SCAN+rVV10": 0.07, "optB88-vdW": 0.25, "RPBE": 0.23, "range": "0.18 eV, 95% of their mean size (0.18 eV without RPBE)", "signs": "agree"}, "rates": {"about": "By transition-state theory, at kT/h over the highest in free energy of the top and the two sides, with no tunnelling, diffusion or count of equivalent paths. Where two fragments meet, a constant is per site, and is to be multiplied by both coverages. The adsorbate's atoms vibrate harmonically on a rigid slab, with imaginary modes and those under 50 cm⁻¹ raised to that, which understates the entropy of what is loosely bound.", "°C": [200, 300, 400], "forward": {"rev-vdW-DF2_zero_point_change_to_the_top_eV": -0.02, "rev-vdW-DF2_prefactor_over_the_top_at_300_°C_per_s": "8.1e+11", "log10_rate_constant_per_s": {"rev-vdW-DF2": [4.2, 5.5, 6.5], "r²SCAN+rVV10": [5.3, 6.4, 7.3], "optB88-vdW": [3.3, 4.8, 5.8], "RPBE": [3.5, 4.9, 6.0], "range": [2.0, 1.6, 1.5], "range_without_RPBE": [2.0, 1.6, 1.5]}}, "backward": {"rev-vdW-DF2_zero_point_change_to_the_top_eV": -0.01, "rev-vdW-DF2_prefactor_over_the_top_at_300_°C_per_s": "1.4e+12", "log10_rate_constant_per_s": {"rev-vdW-DF2": [6.5, 7.5, 8.2], "r²SCAN+rVV10": [6.2, 7.2, 8.0], "optB88-vdW": [6.1, 7.2, 7.9], "RPBE": [6.1, 7.2, 7.9], "range": [0.4, 0.3, 0.3], "range_without_RPBE": [0.4, 0.3, 0.3]}}}, "in_rev-vdW-DF2": {"apart": {"SiF2CH3*": "Si to 1 Co", "CH3*": "C to 1 Si", "SiF2*": "Si to 1 Co and 1 Si"}, "along_the_path": {"before": {"eV_against_the_top_on_the_structures_mesh": -0.75, "parting_C1–Si5_Å": 1.87, "bonded": "Si to 1 Co"}, "top": {"eV_against_the_top_on_the_structures_mesh": 0.0, "parting_C1–Si5_Å": 2.18, "bonded": "C to 1 Si; Si to 1 Co and 1 Si"}, "after": {"eV_against_the_top_on_the_structures_mesh": -0.35, "parting_C1–Si5_Å": 3.48, "bonded": "C to 1 Si; Si to 1 Co and 1 Si"}}, "at_the_top": {"bonds_to_the_slab_Å": {"C1–Si(s)": [2.14], "Si5–Co(s)": [2.18], "Si5–Si(s)": [2.48]}, "own_bonds_Å": {"C1–H2": 1.1, "C1–H3": 1.1, "C1–H4": 1.11, "C1–Si5": 2.18, "Si5–F6": 1.61, "Si5–F7": 1.62}, "bader_charge_e": -0.23, "bader_charges_e": {"C1": -0.77, "H2": 0.06, "H3": 0.08, "H4": 0.07, "Si5": 2.05, "F6": -0.85, "F7": -0.86}, "work_function_eV": {"clean": 5.15, "with_it": 4.99}, "d_band_centre_of_the_bonded_atoms_when_clean_eV": -1.26, "largest_move_of_a_slab_atom_Å": 0.23, "wavenumbers_cm-1": "152i 37 94 115 172 202 210 251 319 379 403 640 715 809 847 1211 1358 1384 2909 2959 3045", "structure_Å": "C1 0.00 0.00 2.19; H2 -0.50 0.93 2.48; H3 -0.77 -0.77 2.01; H4 0.56 -0.42 3.05; Si5 1.99 0.72 1.69; F6 1.87 1.92 2.76; F7 2.78 -0.41 2.54; Si(s) 0.30 -0.10 0.08; Co(s) 2.29 1.01 -0.45"}}, "run_times": ["a search for a fragment's poses with the learned potential PET-MAD (115 atoms): 861 s on 16 vCPUs (Intel Xeon).", "a search for a step's saddles with the learned potential PET-MAD (115 atoms): 2,634 s on 16 vCPUs (Intel Xeon).", "rev-vdW-DF2 search for a saddle and its ends in our DFT code, with the learned potential PET-MAD choosing the steps (115 atoms): 818 s on 16 vCPUs (Intel Xeon).", "rev-vdW-DF2 relaxation of a slab in our DFT code (108 atoms): 32 s on 16 vCPUs (AMD EPYC).", "rev-vdW-DF2 single point on a slab in our DFT code, with a search for lower electronic states, 3 runs (108 to 115 atoms): 19 to 401 s each on 16 vCPUs (AMD EPYC).", "r²SCAN+rVV10 single point on a slab in our DFT code, with a search for lower electronic states, 2 runs (108 to 115 atoms): 115 to 214 s each on 16 vCPUs (AMD EPYC).", "optB88-vdW single point on a slab in our DFT code, with a search for lower electronic states, 2 runs (108 to 115 atoms): 45 to 57 s each on 16 vCPUs (AMD EPYC).", "RPBE single point on a slab in our DFT code, with a search for lower electronic states, 2 runs (108 to 115 atoms): 34 to 47 s each on 16 vCPUs (AMD EPYC).", "searches for saddles and their ends with a learned potential, and not DFT (115 atoms): 21 s on one shared H100.", "rev-vdW-DF2 force constants of an adsorbate by finite differences in our DFT code, 2 runs (115 atoms): 401 to 420 s each on 16 vCPUs (AMD EPYC)."]}